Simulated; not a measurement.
{"formula": "YAgTe2", "space_group": "P-42_1m", "property": "band gap under pressure", "method": {"name": "r²SCAN+rVV10, from cells of slightly less and more volume with the shape and atoms relaxed, at 0 K", "program": "dft", "known_error": "In our tests of r²SCAN on nine mostly stiff crystals without moments, the gap's dE/d ln V was on average 1.0 eV from the measured one and its dE/dP 7 meV per GPa, though a soft crystal's error per GPa can be many times that."}, "notes": ["The slopes leave out spin–orbit coupling, which can change them.", "The remaining notes are on the crystal's structure and ground state.", "r²SCAN+rVV10 puts Cu's and Ag's filled d levels too high, so such a compound's gap is typically 0.6 to 1.1 eV too narrow, and can close."], "caution": "The crystal's structure or ground state is in some doubt; see the notes after the results.", "structure": {"cell": {"a": 7.114, "c": 4.633}, "sites": [["Ag", "2a", 0, 0, 0], ["Y", "2c", 0, 0.5, 0.2001], ["Te", "4e", 0.2026, 0.7026, 0.7129]], "relaxed_in": "r²SCAN+rVV10", "starting_structure": "a calculated one from the Materials Project"}, "values": {"gap_slope_with_pressure_meV_per_GPa": -24.9, "gap_slope_with_log_volume_eV": 1.18, "least_direct_gap_slope_with_log_volume_eV": 1.08, "hydrostatic_bulk_modulus_GPa": 47.2}, "ground_state": {"method": "r²SCAN+rVV10", "program": "dft", "energy_above_hull_meV_per_atom": 2, "band_gap_eV": 1.07, "band_gap_with_spin_orbit_eV": 1.04, "magnetic_order": "none"}, "notes_on_the_results": {"notes": ["With 2% less and more volume (steps of 0.02 in ln V), and the shape and atoms relaxed, the pressure changes by +0.97 and −0.91 GPa, which is a bulk modulus of 47.2 GPa. Each 1% of volume changes a by 0.33% and c by 0.34%.", "The r²SCAN+rVV10 gap changes by −26 meV when squeezed and by +21 meV when stretched, so dE/d ln V is 1.18 eV and dE/dP is −24.9 meV per GPa.", "The least direct gap changes by −24 meV when squeezed and by +19 meV when stretched, so its dE/d ln V is 1.08 eV and its dE/dP is −22.9 meV per GPa.", "The remaining notes are on the crystal's structure and ground state.", "Only estimates put some other structures of this formula higher, so one may still be lower. They rest on stored DFT results in the DFT code's r²SCAN, shifted by a fit to the scale of the DFT code's r²SCAN+rVV10. Only the shift depends on structures that a learned potential relaxed."]}, "run_times": {"this_property": ["r²SCAN+rVV10 relaxation in a fixed cell, 5 runs (8 atoms, 160 k-points): from 6 s (1 step) to 14 s (4 steps) on 16 vCPUs (AMD EPYC), summing to 53 s.", "r²SCAN+rVV10 single point with band energies, 3 runs (8 atoms, 48 k-points, bands at 33 k-points): 9 to 14 s each on 4 vCPUs (AMD EPYC), summing to 37 s.", "Together these used 17 vCPU-minutes."]}}